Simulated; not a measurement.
{"formula": "Y6RuBi2", "space_group": "P-62m", "property": "plasma frequency and Fermi velocity", "method": {"name": "r²SCAN+rVV10", "program": "The DFT code and BoltzTraP2 26.3.1", "known_error": "In our tests on 28 metals, its plasma frequencies missed the measured ones by 13% in the median and were mostly too high, most of all in the magnets Fe and FeSn, at 1.7 and 2.6 times the measured."}, "notes": ["BoltzTraP2 interpolated the bands from 90 irreducible k-points. The sums over the Fermi surface are at 300 K, without spin–orbit coupling. The plasma frequency is Drude's, unscreened. All electrons are taken to have one mean free path λ, which isn't calculated. Correlations that make electrons heavier are left out.", "These are the figures of the magnetic order that is given, and can change much with that order."], "caution": "The crystal's structure or ground state is in some doubt; see the notes after the results.", "structure": {"cell": {"a": 8.338, "c": 4.179}, "sites": [["Y", "3f", 0.3968, 0, 0], ["Y", "3g", 0.7644, 0, 0.5], ["Ru", "1a", 0, 0, 0], ["Bi", "2d", "1/3", "2/3", 0.5]], "relaxed_in": "r²SCAN+rVV10", "starting_structure": "a calculated one from the Open Quantum Materials Database"}, "values": {"plasma_frequency_eV": 1.8, "rms_fermi_velocity_1e5_m_per_s": 2.42, "resistivity_times_mean_free_path_1e-16_ohm_m2": 40.8, "lowest_plasma_frequency_eV": 1.52, "highest_plasma_frequency_eV": 2.25, "resistivity_times_mean_free_path_along_best_axis_1e-16_ohm_m2": 27.8, "resistivity_times_mean_free_path_along_worst_axis_1e-16_ohm_m2": 53.4, "spin_polarisation_of_current_percent": 19}, "ground_state": {"method": "r²SCAN+rVV10", "program": "dft", "energy_above_hull_meV_per_atom": 7, "magnetic_order": "ferromagnetic"}, "notes_on_the_results": {"notes": ["The plasma frequency is 1.52 eV in the ab plane and 2.25 along c, with a root mean square of 1.80.", "The resistivity times λ is 53.4 × 10⁻¹⁶ Ω m² in the ab plane and 27.8 along c, with a harmonic mean of 40.8.", "The mean plasma frequency is 1.38 eV for the majority spin and 1.15 eV for the minority spin, which add in squares. In these sums the two spins have 0.38 and 0.21 states per eV and atom, with root-mean-square velocities of 2.33 and 2.58 × 10⁵ m/s. With one relaxation time, the current's spin polarisation is 19%, in favour of the majority spin.", "The remaining notes are on the crystal's structure and ground state.", "DFT often gives a metal weak moments that the real one lacks, so this one's may not be real."]}, "run_times": {"this_property": ["r²SCAN+rVV10 single point with band energies, 3 runs (9 atoms, 432 k-points, spin-polarised): from 29 s (bands at 42 k-points) to 64 s (bands at 320 k-points) on 16 vCPUs (AMD EPYC), summing to 2.1 min.", "BoltzTraP2, band interpolation and Boltzmann transport, 2 runs (9 atoms): 5 s (14 bands, 90 irreducible k-points) and 6 s (12 bands, 42 irreducible k-points) on 4 vCPUs (AMD EPYC).", "Together these used 35 vCPU-minutes."]}}